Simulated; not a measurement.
{"formula": "Tl3PbNi2F9", "space_group": "P-3m1", "property": "magnetic ground state among collinear orders", "method": {"name": "r²SCAN+U (U = 2.4 eV on Ni)", "program": "dft", "known_error": "On oxides and halides with a U in our tests, it told rightly whether a magnet has a net moment or is an antiferromagnet in 158 of 184, missed measured ordered moments by 0.3 μB on average, and gave an order to 10 of 11 that really have none. Its competing phases and elements may have used any of our builds. Put on one zero, their energies agreed within 0.13 meV per atom in nine of ten, but about one magnetic run in fifty ended in another state."}, "notes": ["The moments are spins alone, and a site's is that within a sphere whose radius is about 0.4 of its atom's shortest bond.", "The values with spin–orbit coupling rest on a further run, with no atom moved and the spins started along c. All the others leave it out.", "In our tests on five chlorides and bromides, the gap in r²SCAN with a U was up to 1.5 eV too narrow. We have tested no fluoride, whose gap may be several eV too narrow.", "With spin–orbit coupling a gap in r²SCAN+U is usually too narrow, so it needn't be nearer the real one than the gap without."], "caution": "Some of these results are doubtful; see the notes after them.", "structure": {"cell": {"a": 5.964, "c": 7.774}, "sites": [["Tl", "1a", 0, 0, 0], ["Tl", "2d", "1/3", "2/3", 0.2915], ["Pb", "1b", 0, 0, 0.5], ["Ni", "2d", "1/3", "2/3", 0.851], ["F", "3e", 0.5, 0, 0], ["F", "6i", 0.1767, 0.8233, 0.7045]], "relaxed_in": "r²SCAN+U (U = 2.4 eV on Ni)", "starting_structure": "a calculated one from the Alexandria database"}, "values": {"magnetic_order": "antiferromagnetic", "kind_of_order_is_decided_in_this_method": true, "net_moment_μB_per_formula_unit": 0.0, "site_moments_μB": {"Ni": [1.73, -1.73]}, "with_spin_orbit": {"sizes_of_spin_moments_μB": {"Ni": 1.73}}, "without_it_on_the_same_k_points": {"sizes_of_spin_moments_μB": {"Ni": 1.73}}, "list_of_orders": [{"order": "the ground state's order (spins opposed in all of the Ni–Ni pairs at 4.16 Å and all at 6.45 Å)", "energy_meV_per_magnetic_atom": -26}, {"order": "spins opposed in all of the Ni–Ni pairs at 4.16 Å and none at 6.45 Å", "energy_meV_per_magnetic_atom": -24}, {"order": "spins opposed in 2/3 of the Ni–Ni pairs at 4.16 Å and 1/3 at 6.45 Å", "energy_meV_per_magnetic_atom": -17.6}, {"order": "spins opposed in 2/3 of the Ni–Ni pairs at 4.16 Å and 2/3 at 6.45 Å", "energy_meV_per_magnetic_atom": -16.3}, {"order": "parallel spins", "energy_meV_per_magnetic_atom": 0}]}, "ground_state": {"method": "r²SCAN+U", "program": "dft", "energy_above_hull_meV_per_atom": 27}, "notes_on_the_results": {"notes": ["By their coarse meshes of k-points, the list's energies can be several meV off.", "Spins are opposed in all of the Ni–Ni pairs at 4.15 Å and in none at 5.96 Å. The spins form alternating (001) layers, 2.3 to 5.5 Å apart. The pairs that F bridges at over 140° are Ni–F–Ni at 4.15 Å (180°), all opposed.", "This is the lowest state found from nine collinear starts. The list's distances and energies, per Ni, are from rougher runs with fewer k-points, on the structure relaxed from parallel spins. With the two compared states relaxed and with the full k-points, this state lies 26 meV per Ni below parallel spins. In rougher runs, whose k-points may differ, another magnetic order lies only 2.0 meV per Ni above the one that is given, and has a gap in r²SCAN+U that is about 0.3 eV narrower. The list leaves out further states, from −9.7 up."]}}